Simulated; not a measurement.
{"formula": "Ca2Ir3Al9", "space_group": "Cmcm", "property": "pair of antisites", "of": {"defect": "Al and Ir on each other's sites", "charge": 0}, "method": {"name": "r²SCAN supercell, relaxed in a fixed cell", "program": "dft", "known_error": "It wasn't checked against measurement; in our tests larger cells changed it by up to 0.52 eV, and may change it by more where the two atoms aren't neighbours or leave their sites."}, "notes": ["Two nearby atoms of unlike elements, from among Al, Ca and Ir, were exchanged in a supercell of 84 atoms that repeats every 9.6 Å, and all atoms were relaxed in the fixed cell.", "An element's sites are numbered in the order in which the structure lists them.", "The values leave out spin–orbit coupling."], "structure": {"cell": {"a": 12.945, "b": 7.586, "c": 9.606}, "sites": [["Ca", "8g", 0.161, 0.167, 0.25], ["Ir", "4a", 0, 0, 0], ["Ir", "8e", 0.3285, 0, 0], ["Al", "4c", 0, 0.8692, 0.25], ["Al", "8f", 0, 0.3345, 0.0438], ["Al", "8g", 0.1056, 0.5588, 0.25], ["Al", "16h", 0.1665, 0.1687, 0.5697]], "relaxed_in": "r²SCAN", "starting_structure": "a measured one from the Crystallography Open Database"}, "values": {"energy_to_exchange_two_nearby_atoms_eV": 1.81}, "ground_state": {"method": "r²SCAN", "program": "dft", "energy_above_hull_meV_per_atom": 0, "magnetic_order": "none"}, "notes_on_the_results": {"notes": ["The cheapest pair is Al1–Ir1 (2.60 Å), whose exchange takes 1.81 eV.", "The mean distance to the atoms that were nearest to each site goes from 2.72 to 2.68 Å with Ir on Al1's site (7 Al and 1 Ir, which end at 2.54 to 2.90 Å) and from 2.59 to 2.67 Å with Al on Ir1's site (1 Ir and 7 Al, which end at 2.54 to 2.70 Å).", "A learned potential (PET-OMat) gave DFT its first guesses, and found no other low minimum by pushing the atoms around this pair, leaving aside any in which it goes back. Also relaxed: Al3–Ir2 (2.59 Å), 0.11 eV higher; Al1–Ir2 (4.31 Å), 0.91 eV higher; Al3–Ir1 (4.34 Å), 0.95 eV higher. Part of that comparison is only on the relaxation's coarser k-points. Further pairs were relaxed only with that potential, which puts Al4–Ir1 (2.59 Å), Al4–Ir2 (2.60 Å), Al2–Ir2 (2.59 Å) and 11 more higher, though it can misrank them."]}, "run_times": {"this_property": ["The learned potential PET-OMat, relaxations of a supercell with an antisite pair (84 atoms, 18 defect positions): 2.0 min on 16 vCPUs (AMD EPYC).", "r²SCAN relaxation in a fixed cell, 5 runs (84 atoms, 16 k-points): from 35 s (5 steps) to 73 s (7 steps) on 16 vCPUs, summing to 4.3 min.", "r²SCAN single point, 11 runs: from 29 s (28 atoms, 360 k-points) to 3.5 min (84 atoms, 16 k-points, spin-polarised) on 16 vCPUs, summing to 21 min.", "r²SCAN single point (28 atoms, 48 k-points): 25 s on 4 vCPUs (Intel Xeon).", "Together these used 7.3 vCPU-hours.", "Its runs, timed or not, include those on the perfect crystal."]}}